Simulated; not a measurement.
{"formula": "CoPt3", "space_group": "Pmm2", "property": "Bader charges", "method": {"name": "r²SCAN, with Bader's analysis of the density", "program": "our DFT code", "known_error": "In our tests on over 100 crystals, our DFT code's and VASP's mean charges of an element differed by 0.01 e in the median, and by about 0.3 e at most, in perchlorates, where our DFT code's match a calculation with all the electrons."}, "notes": ["Sites are numbered by element in the order of the structure's list, and are given only where an element's atoms differ by 0.05 e or more.", "A Bader charge is not an oxidation state: in a salt it's usually smaller, and in an alloy it also counts how the atoms share the space.", "Our own script averages the atoms' charges, and gives any maximum of the density on a bond between two like atoms of a non-metal or metalloid to those atoms.", "Electrons between the atoms, as in an electride, count as an atom's unless the density has a maximum there.", "The values leave out spin–orbit coupling.", "The remaining notes are on the crystal's structure and ground state.", "r²SCAN puts the magnetic metals Cr, Fe and Co too low in energy beside many of their compounds, so one that has been made can seem unstable, most of all where that element is among its competing phases.", "r²SCAN can give a metal moments that are too large, or that the real one lacks, and can choose the wrong order."], "caution": "The crystal's structure or ground state is in some doubt; see the notes after the results.", "structure": {"cell": {"a": 2.744, "b": 4.507, "c": 4.716}, "sites": [["Co", "1a", 0, 0, 0], ["Pt", "1b", 0, 0.5, 0.3247], ["Pt", "1c", 0.5, 0, 0.4922], ["Pt", "1d", 0.5, 0.5, 0.8299]], "relaxed_in": "r²SCAN", "starting_structure": "a calculated one from the Alexandria database"}, "values": {"mean_charges_e": {"Co": 0.69, "Pt": -0.23}, "charges_of_unlike_sites_e": {"Pt1": -0.14, "Pt2": -0.27, "Pt3": -0.28}, "mean_basin_volumes_Å3": {"Co": 10.3, "Pt": 16.0}}, "ground_state": {"method": "r²SCAN", "program": "our DFT code", "energy_above_hull_meV_per_atom": 102, "magnetic_order": "ferromagnetic", "kind_of_order_is_decided_in_this_method": false}, "notes_on_the_results": {"notes": ["The remaining notes are on the crystal's structure and ground state.", "The crystal lies 102 meV per atom above another structure of this formula, a measured one (COD 1524398) in space group Pm-3m.", "The magnetic order is undecided, since the lowest states are too close to rank with confidence."]}, "run_times": {"this_property": ["Our DFT code, r²SCAN single point with Bader charges (4 atoms, 3,400 k-points, spin-polarised): 1.9 min on 16 vCPUs (Intel Xeon)."]}}